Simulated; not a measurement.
{"property": "adsorption energy", "adsorbate": "Co(acac)3", "adsorbate_name": "tris(acetylacetonato)cobalt", "adsorbate_formula": "C15H21CoO6", "surface": "bare Cu(111)", "series": ["Adsorption of compounds of Co on bare Cu(111), changing the ligands", "Adsorption of the compounds M(acac)3 on bare Cu(111), changing the central atom M", "Adsorption of Co(acac)3 on the metals, nitrides and oxides that meet in selective deposition, changing the surface"], "definition": "The energy of the slab with one adsorbate, less those of the relaxed clean slab and the free adsorbate, so that a negative one means binding. It has no zero-point, thermal or spin–orbit term.", "method": "Plane-wave PAW DFT, with a dipole correction and Gaussian smearing of 0.2 eV, extrapolated to none. r²SCAN+rVV10 relaxed the slabs at a cutoff of 570 eV with a shifted 2×2 mesh, and their energies are single points with a shifted 3×3 mesh. rev-vdW-DF2 and vdW-DF2 each relaxed the lowest structure and its references again, with no search of its own (so a looser form may be lower in it) and with the slab scaled to its own lattice, at 510 eV (570 for vdW-DF2). The free adsorbate is in a box, at Γ with 0.01 eV of smearing, relaxed from a conformer that the learned potential OrbMol chose. The DFT code's cutoffs are the middle of a smooth edge, and its single points have its search for lower electronic states. Its runs with the adsorbate are spin-polarised, with a free moment.", "slab": "The slab was cut from the bulk crystal, with 4 atomic layers. The lowest 2 are held at the bulk's places. Its pattern was then repeated in a wider cell. Its cell has 108 Cu, and one adsorbate on one side, which is 0.67 per nm².", "search": "The learned potential PET-MAD with D3 and another learned potential proposed poses from 240 starts and 64 further moves. DFT took a few steps in 10 trials, and went on to relax 3. The search was for the whole molecule, and didn't look for its reactions, whose products may lie much lower. Starts were put in contact, so a barrier may lie between the gas and a structure here.", "known_errors": "Against 16 measured energies of NH₃ and small organic molecules on Cu, Ag, Au and Pt, r²SCAN+rVV10 failed our check. It missed them by 0.22 eV on average (31% of their mean), always binding too strongly, and changes between like cases by 0.22 eV (42%). The other methods' errors in the energies were 11% in rev-vdW-DF2, 34% in vdW-DF2 and 55% in RPBE (4 cases). None of those adsorbates had Co. Against the RPA on its own structures, on Cu, Ru, Mo and TiN, r²SCAN+rVV10 bound molecules more strongly by 0.42 eV on average (44%, in 38 cases), and atoms and radicals by 0.45 eV (12%, in 17). rev-vdW-DF2 did so by 21% and 13%. In 70 random cases, two searches that were at least as thorough as this one differed by over 0.05 eV in five (by up to 1.2 eV, or about 50%), and in a sixth only one of them found a minimum with the molecule whole. So a lower structure is missed in a few per cent or more. In 25 cases, 1.3 to 2 times the area moved the energy by 0.02 eV on average (1%), and 0.19 at most. On ten metallic faces two more held layers moved CO's and O's energies by 0.06 eV on average (2%), and by 0.13 at most.", "doubts": ["Some of these results are doubtful; see the notes after them."], "adsorption_energy_eV": {"r²SCAN+rVV10": -1.78, "rev-vdW-DF2": -1.13, "vdW-DF2": -0.66}, "agreement": "The 3 functionals agree on the sign. They span 1.12 eV, or 63% of r²SCAN+rVV10's value.", "in_r²SCAN+rVV10": {"geometry": {"about": "A bond here is a distance within 0.4 Å of the sum of two covalent radii, or 0.3 Å with H.", "binding": "Its Co is bonded to 1 Cu of the surface; 3 of its O are each bonded to 1 Cu of the surface. Within the adsorbate 1 Co–O bond opened.", "bonds_to_the_surface": {"adsorbate Co (which had bonds to 6 O) to surface Cu": {"ang": [2.6], "bond_index_ICOBI": [0.16]}, "adsorbate O (which had bonds to 1 C and 1 Co) to surface Cu": {"ang": [2.02, 2.05, 2.13], "bond_index_ICOBI": [0.16, 0.12, 0.11]}}, "height_of_its_lowest_O_over_the_outermost_Cu_ang": 2.04, "its_most_changed_bonds_free_and_adsorbed_ang": {"Co–O": [[1.876, 4.138], [1.876, 2.003], [1.876, 1.932], [1.876, 1.921]], "C–O": [[1.268, 1.296], [1.268, 1.291], [1.268, 1.286], [1.268, 1.259]], "C–C": [[1.397, 1.417], [1.397, 1.409], [1.503, 1.492], [1.503, 1.492]]}, "largest_move_in_the_slab_but_for_H_ang": {"Cu": 0.16}, "shortest_distance_to_its_periodic_images_ang": 2.63}, "parts_of_the_energy_eV": {"straining_the_slab": 0.17, "straining_the_adsorbate": 2.58, "between_its_periodic_images_without_the_slab": -0.06, "joining_the_two_in_those_shapes": -4.47}, "rVV10's_term_within_the_whole_eV": -1.47, "bader_charges_e": {"net_on_the_adsorbate's_atoms": -0.76, "at_its_closest_bonds_before_and_after": {"adsorbate Co (which had bonds to 6 O)": [1.56, 1.26], "adsorbate O (which had bonds to 1 C and 1 Co)": [-1.14, -1.22], "surface Cu": [-0.03, -0.05]}}, "dipole_of_the_free_adsorbate_debye": 0.01, "work_function_clean_and_covered_eV": [4.94, 3.52], "d_band_centre_of_the_clean_site_from_the_fermi_level_eV": {"Cu": -2.6}, "moments_muB": {"free_adsorbate": 0.0, "clean_slab": 0.0, "slab_with_the_adsorbate": 0.66, "of_which_on_the_adsorbate_by_hirshfeld": 0.66}, "other_relaxed_structures": [{"binding": "Its Co is bonded to 1 Cu of the surface; 4 of its O are each bonded to 1 Cu of the surface. Within the adsorbate 1 Co–O bond opened.", "closest_bonds": ["adsorbate Co (which had bonds to 6 O) to surface Cu, 2.56 Å", "adsorbate O (which had bonds to 1 C and 1 Co) to surface Cu, 2.01 Å"], "spin": "Unlike the main structure, this one was calculated without spin, and wasn't tested for a magnetic state.", "energy_from_the_same_zero_eV": -1.55}, {"binding": "No atom of it is within bonding distance of the surface, and it has no ordinary hydrogen bond.", "spin": "Unlike the main structure, this one was calculated without spin, and wasn't tested for a magnetic state.", "energy_from_the_same_zero_eV": -0.89}], "structure": {"about": "In Å, from the slab's nearest atom, with z along the outward normal.", "cell_ang": [[13.081, 0.0, 0.0], [-6.541, 11.329, 0.0], [0.0, 0.0, 30.0]], "adsorbate": ["Co 3.57 0.45 2.30", "C 2.47 0.32 6.41", "C 2.60 -0.05 4.96", "O 3.35 0.69 4.27", "C 1.88 -1.16 4.47", "C 1.85 -1.63 3.17", "C 1.01 -2.83 2.87", "O 2.49 -1.13 2.17", "H 1.96 1.28 6.49", "H 1.92 -0.42 6.99", "H 3.47 0.45 6.84", "H 1.28 -1.70 5.19", "H 0.58 -3.27 3.77", "H 1.60 -3.58 2.34", "H 0.18 -2.53 2.21", "C 6.23 3.53 3.07", "C 5.75 2.15 2.75", "O 4.54 2.07 2.33", "C 6.59 1.05 2.96", "C 6.19 -0.29 2.90", "C 7.17 -1.37 3.25", "O 5.03 -0.69 2.59", "H 5.77 4.25 2.39", "H 5.91 3.78 4.08", "H 7.32 3.61 3.01", "H 7.61 1.26 3.27", "H 8.20 -1.07 3.05", "H 6.94 -2.28 2.70", "H 7.08 -1.59 4.32", "C 1.98 3.43 3.22", "C 1.24 2.26 2.68", "O 1.90 1.37 1.99", "C -0.12 2.10 2.92", "C -0.89 0.94 2.67", "C -2.24 0.82 3.31", "O -0.52 -0.04 1.95", "H 2.75 3.09 3.92", "H 1.31 4.14 3.71", "H 2.50 3.95 2.41", "H -0.60 2.89 3.49", "H -3.00 0.82 2.51", "H -2.46 1.62 4.01", "H -2.32 -0.15 3.81"], "nearest_atoms_of_the_slab": ["Cu 0.00 0.00 0.00", "Cu 2.21 1.30 -0.03", "Cu 2.25 -1.30 0.05", "Cu 0.03 -2.55 -0.14", "Cu 4.41 2.53 -0.02", "Cu 2.23 -3.81 -0.13", "Cu 2.22 3.83 -0.14", "Cu 4.42 0.00 -0.12", "Cu 6.59 3.79 -0.13", "Cu -2.19 1.29 -0.15", "Cu -2.18 -1.28 -0.11", "Cu 4.40 5.05 -0.11", "Cu 6.59 -1.27 -0.14", "Cu -4.32 -0.01 -0.11", "Cu 6.62 1.25 -0.09", "Cu 0.00 2.58 -0.12", "Cu 6.59 -3.78 -0.10", "Cu 0.04 -5.05 -0.12", "Cu 4.43 -2.55 -0.11", "Cu 8.76 -2.52 -0.10", "Cu -4.32 2.53 -0.11", "Cu 2.22 6.31 -0.10", "Cu -2.15 -3.78 -0.10", "Cu 0.03 5.06 -0.10", "Cu 2.22 -6.29 -0.10"]}}, "as_the_other_functionals_relaxed_it": {"rev-vdW-DF2": {"lattice_longer_by_percent": 1.3, "bond_from_its_Co_to_Cu_ang": 2.57}, "vdW-DF2": {"lattice_longer_by_percent": 5.4, "binding": "2 of its O are each bonded to 1 Cu of the surface; its Co is bonded to 1 Cu of the surface. Within the adsorbate 1 Co–O bond opened.", "bond_from_its_O_to_Cu_ang": 2.1}}, "orbital_levels_from_the_vacuum_eV": {"about": "An empty level within 1.2 eV of the vacuum is left out.", "r²SCAN+rVV10": {"free_adsorbate": {"highest_filled": -5.02, "lowest_empty": -2.01}}}, "notes_on_the_results": {"doubts": ["It counts as whole, but has 1 Co–O bond stretched by over 18%, and so has gone part of the way to a reaction."]}, "runs_below": "They are those on the slab with its adsorbate, and any that ran out of memory. The references' had like inputs, and are left out with their warnings. The first steps were stopped after six on purpose, which the DFT code can call a failure.", "run_times": ["relaxations with a learned potential, and not DFT (151 atoms): 68 s on one shared H100.", "search for poses with the learned potential PET-MAD-S 1.6.0 and D3 (151 atoms): 2,204 s on 16 vCPUs (AMD EPYC).", "run in the DFT code that needed more memory, 5 runs: 357 to 533 s each on 8 vCPUs (AMD EPYC, Intel Xeon).", "r²SCAN+rVV10 first steps from several poses in the DFT code, 3 runs (151 atoms): 1,213 to 2,554 s each on 16 vCPUs (AMD EPYC).", "r²SCAN+rVV10 relaxation, 3 runs (151 atoms): 1,516 to 3,193 s each on 16 vCPUs (AMD EPYC, Intel Xeon).", "r²SCAN+rVV10 single point, 2 runs (151 atoms): 2,357 to 5,413 s each on 32 vCPUs (AMD EPYC).", "r²SCAN+rVV10 single point, 2 runs (151 atoms): 739 to 794 s each on 16 vCPUs (AMD EPYC).", "rev-vdW-DF2 relaxation (151 atoms): 1,553 s on 16 vCPUs (AMD EPYC).", "rev-vdW-DF2 single point (151 atoms): 168 s on 32 vCPUs (Intel Xeon).", "vdW-DF2 relaxation (151 atoms): 1,504 s on 16 vCPUs (AMD EPYC).", "vdW-DF2 single point (151 atoms): 2,053 s on 60 vCPUs (Intel Xeon)."]}